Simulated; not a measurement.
{"formula": "ZnAs2F8", "space_group": "C2/c", "property": "orbital make-up of the electronic states", "method": {"name": "r²SCAN+rVV10, with Löwdin's projections of the states", "program": "our DFT code", "known_error": "In our tests on 61 crystals, our DFT code and VASP agreed within 0.05 eV on a centre and 1 point on a share nine times in ten, but another choice of orbitals often changes a share by 10 to 60% of itself, and typically moves a centre by 0.1 eV, or by 0.3 for an early metal's d and 0.7 for a metal's p."}, "notes": ["Our DFT code projects the states on free atoms' orbitals, made orthogonal by Löwdin's method, and our own script averages over energy, so counts and shares are approximate.", "A shell's centre is the mean energy of the middle 80% of its filled states, over all its element's atoms, and its marks are the means around their 10% and 90% points. Its count includes its share of the bonds, so a formally empty shell has one too.", "What a shell has below the lowest energy that is counted, as in the 2s bands of N, O and F, is left out, so its count can be short.", "In our tests against measurement (in arXiv:1505.05245 and arXiv:2007.11150), r²SCAN put the d states of Zn and Cd 1.6 to 3.2 eV too high.", "Energies are from the valence-band top, and states are counted down to −12 eV, or −17 for Zn 3d and As 4s. A shell may have gaps between its marks, so its centre is a mean and needn't be a level. Weight in a distant band can pull a mark far out, and the centre too.", "The shares of the highest filled and the lowest empty state are means over any states that are degenerate with them. Those within 0.3 eV can differ, since a flatter band nearby can outweigh that state.", "The rest of the states lies in shells that aren't named, such as most elements' outer s, or in no orbital, as between the atoms. Most metals' empty p shells aren't projected on, so their neighbours' counts and shares take in part of that weight.", "The remaining notes are on the crystal's structure and ground state.", "The gap of a halide in r²SCAN+rVV10 is typically 25 to 35% too narrow, by our tests."], "values": {"filled_shells": {"Zn 3d": {"electrons_per_atom": 10.0, "centre_eV": -3.49, "lower_mark_eV": -5.1, "upper_mark_eV": -1.6}, "As 4s": {"electrons_per_atom": 1.6, "centre_eV": -6.29, "lower_mark_eV": -9.9, "upper_mark_eV": -0.2}, "As 4p": {"electrons_per_atom": 1.3, "centre_eV": -4.27, "lower_mark_eV": -6.0, "upper_mark_eV": -0.3}, "F 2p": {"electrons_per_atom": 5.6, "centre_eV": -3.41, "lower_mark_eV": -6.1, "upper_mark_eV": -1.4}}, "shares_within_0.3_eV_of_the_valence_band_top_percent": {"F 2p": 56, "As 4s": 24, "As 4p": 13, "Zn 3d": 6, "the rest": 1}, "shares_within_0.3_eV_of_the_conduction_band_bottom_percent": {"As 4p": 56, "F 2p": 12, "As 4s": 1, "the rest": 31}, "shares_of_the_highest_filled_state_percent": {"F 2p": 52, "As 4s": 24, "As 4p": 16, "Zn 3d": 6, "the rest": 2}, "shares_of_the_lowest_empty_state_percent": {"As 4p": 53, "F 2p": 12, "As 4s": 2, "the rest": 34}}, "structure": {"cell": {"a": 11.529, "b": 5.706, "c": 10.209, "beta": 113.14}, "sites": [["Zn", "4e", 0, 0.1731, 0.25], ["As", "8f", 0.1281, 0.3313, 0.6191], ["F", "8f", 0.0356, 0.357, 0.9304], ["F", "8f", 0.088, 0.1204, 0.4623], ["F", "8f", 0.1249, 0.1011, 0.7378], ["F", "8f", 0.1314, 0.3976, 0.2584]], "relaxed_in": "r²SCAN+rVV10", "starting_structure": "a calculated one from the Alexandria database"}, "ground_state": {"method": "r²SCAN+rVV10", "program": "our DFT code", "energy_above_hull_meV_per_atom": 97, "magnetic_order": "none"}, "run_times": {"this_property": ["Our DFT code, r²SCAN+rVV10 single point with density of states (22 atoms, 5×5×5 k-mesh, 12×12×12 k-mesh for the density of states): 78 s on 16 vCPUs (AMD EPYC)."]}}